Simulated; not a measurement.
{"formula": "BaAg2SiS4", "space_group": "I222", "property": "effective masses", "method": {"name": "r²SCAN without spin–orbit coupling or phonons, as the bare bands' conductivity masses, averaged over each edge's carriers at 300 K", "program": "The DFT code and BoltzTraP2 26.3.1", "known_error": "In our tests against HSE06 with spin–orbit coupling, r²SCAN's mean masses were 8% off for the electrons of 12 semiconductors and 13% off for the holes of nine, which were mostly too light."}, "notes": ["A carrier's mass is the harmonic mean over directions.", "The distance to the next band is the least at one k-point, among the states within 0.1 eV of the edge.", "Coordinates of k are in the reciprocal axes of the conventional cell.", "The remaining notes are on the crystal's structure and ground state.", "r²SCAN puts Cu's and Ag's filled d levels too high, so such a compound's gap is typically 0.6 to 1.1 eV too narrow, and can close."], "structure": {"cell": {"a": 6.692, "b": 6.915, "c": 8.014}, "sites": [["Ag", "4i", 0, 0, 0.2962], ["Ba", "2b", 0.5, 0, 0], ["Si", "2d", 0, 0.5, 0], ["S", "8k", 0.1831, 0.3179, 0.151]], "relaxed_in": "r²SCAN", "starting_structure": "a calculated one, made by putting other elements into a structure from the Materials Project or the Crystallography Open Database and relaxing it with the learned potential PET-OMat"}, "values": {"electron_mass_mₑ": 0.3, "electron_masses_by_direction_mₑ": {"along a": 0.23, "along b": 0.29, "along c": 0.45}, "electron_density_of_states_mass_mₑ": 0.3, "effective_density_of_conduction_states_at_300_K_per_cm3": 4.1e+18, "conduction_bottom_at": "Γ", "distance_to_the_next_conduction_band_eV": 1.32, "hole_mass_mₑ": 0.49, "hole_masses_by_direction_mₑ": {"along a": 0.4, "along b": 0.47, "along c": 0.66}, "hole_density_of_states_mass_mₑ": 0.49, "effective_density_of_valence_states_at_300_K_per_cm3": 8.5e+18, "valence_top_at": "zone-boundary point k = (0, 0, 1)", "distance_to_the_next_valence_band_eV": 1.38}, "ground_state": {"method": "r²SCAN", "program": "dft", "energy_above_hull_meV_per_atom": 0, "magnetic_order": "none"}, "run_times": {"this_property": ["r²SCAN single point with band energies, 3 runs (8 atoms, 4×4×4 k-mesh): from 14 s (bands at 58 k-points) to 25 s (bands at 127 k-points) on 4 vCPUs, summing to 61 s.", "r²SCAN single point with band energies, 3 runs (8 atoms, 4×4×4 k-mesh): from 6 s (bands at 320 k-points) to 14 s (bands at 174 k-points) on 16 vCPUs (AMD EPYC), summing to 29 s.", "BoltzTraP2, band interpolation and Boltzmann transport (8 atoms, 2 bands, 442 irreducible k-points): 18 s on 4 vCPUs (AMD EPYC).", "Together these used 13 vCPU-minutes."]}}